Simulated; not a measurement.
{"formula": "NaSr3Sb2H", "space_group": "Immm", "property": "spin–orbit splittings at the band edges", "method": {"name": "r²SCAN with spin–orbit coupling", "program": "dft", "known_error": "In our tests on 11 semiconductors with no atom heavier than tellurium, r²SCAN's split-off energies were typically 5% under the measured ones (in Carrier and Wei, arXiv:cond-mat/0403409), while its gaps are usually too narrow, and its spin splittings have had only one test against measurement (Sakano et al., arXiv:1205.3005)."}, "notes": ["The bands, and so the gap, were made self-consistent with spin–orbit coupling, with no atom moved.", "The crystal has an inversion, which with time reversal keeps every level twofold, so no band's spins are split.", "Coordinates of k are in the reciprocal axes of the conventional cell.", "The remaining notes are on the crystal's structure and ground state.", "The gap in r²SCAN+rVV10 is typically 20 to 30% too narrow, by our tests."], "structure": {"cell": {"a": 4.739, "b": 4.923, "c": 17.55}, "sites": [["Na", "2a", 0, 0, 0], ["Sr", "2c", 0.5, 0.5, 0], ["Sr", "4j", 0.5, 0, 0.1741], ["Sb", "4j", 0.5, 0, 0.3649], ["H", "2b", 0, 0.5, 0.5]], "relaxed_in": "r²SCAN+rVV10", "starting_structure": "a calculated one from the Alexandria database"}, "values": {"r²SCAN_gap_without_the_coupling_eV": 1.24, "r²SCAN_gap_with_the_coupling_eV": 1.16, "valence_top_at": "zone-boundary point k = (0, 0, 1)", "conduction_bottom_at": "zone-boundary point k = (0.5, 0.5, 0)", "valence_spin_splitting_meV": 0, "valence_spin_splitting_coefficient_α_eV_Å": 0, "conduction_spin_splitting_meV": 0, "conduction_spin_splitting_coefficient_α_eV_Å": 0}, "ground_state": {"method": "r²SCAN+rVV10", "program": "dft", "energy_above_hull_meV_per_atom": 0, "magnetic_order": "none"}, "notes_on_the_results": {"notes": ["Without the coupling, the valence edge at the zone-boundary point k = (0, 0, 1) has three levels within 324 meV. With it, the second pair of levels there lies 294 meV lower than the first, and the third 452 meV lower. The closest fit to one threefold level has a split-off energy of 214 meV. That doesn't count as a value, since levels so far apart may be unrelated, and fit by chance.", "Without the coupling, the conduction edge isn't a threefold level that lies clear of the other bands, so it gets no split-off energy."]}, "run_times": {"this_property": ["r²SCAN single point, 2 runs (7 atoms): 8 s (48 k-points) and 13 s (240 k-points) on 4 vCPUs (Intel Xeon).", "r²SCAN single point with band energies, 2 runs (7 atoms, 48 k-points): 10 s (bands at 29 k-points) and 18 s (bands at 79 k-points) on 4 vCPUs (Intel Xeon).", "r²SCAN+SOC single point with band energies (7 atoms, 48 k-points, with a search for the band edges over many further k-points): 8 s on 16 vCPUs (Intel Xeon).", "Together these used 5.4 vCPU-minutes."]}}